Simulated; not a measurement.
{"formula": "Pb2Hg4O(NO3)6", "space_group": "Fd-3m", "property": "refractive index and optical absorption", "method": {"name": "r²SCAN by independent particles, moved to HSE06's gap, without excitons, local fields, phonons or spin–orbit coupling", "program": "dft", "known_error": "In our tests on 54 crystals with direct gaps over 1.2 eV, it missed the refractive index measured below the gap by 3% on average, while Abbe numbers were about a quarter too high, and absorption near the edge was often only half the measured."}, "notes": ["If p, d or f levels of Pb and Hg form a band edge, spin–orbit coupling mixes them, which can brighten a weak or forbidden transition, though not one that parity forbids.", "The onsets share the error of HSE06's gap. In our tests on 150 semiconductors to which it gave 1 to 4 eV, HSE06 missed the measured gap by 0.3 eV on average, and was up to about 1 eV too narrow in ionic ones.", "The remaining notes are on the crystal's structure and ground state.", "The gap in r²SCAN is typically 20 to 30% too narrow, by our tests."], "values": {"refractive_index_at_long_wavelengths": 1.89, "electronic_permittivity": 3.56, "refractive_index_at_589_nm": 1.94, "abbe_number": 23, "onset_of_direct_absorption_at_1_per_μm_eV": 3.75, "onset_above_band_gap_eV": 0.26, "onset_of_direct_absorption_at_10_per_μm_eV": 4.26, "direct_absorption_at_589_nm_per_μm": 0, "efficiency_of_an_ideal_solar_cell_0.5_μm_thick_by_direct_absorption_percent": 0.4}, "structure": {"origin_choice": 2, "cell": {"a": 15.53}, "sites": [["Pb", "16c", 0, 0, 0], ["Hg", "32e", 0.4539, 0.4539, 0.4539], ["N", "48f", 0.3622, 0.125, 0.125], ["O", "8b", 0.375, 0.375, 0.375], ["O", "48f", 0.2811, 0.125, 0.125], ["O", "96g", 0.0755, 0.0755, 0.8477]], "relaxed_in": "r²SCAN", "starting_structure": "a calculated one from the Materials Project"}, "ground_state": {"method": "r²SCAN", "program": "dft", "energy_above_hull_meV_per_atom": 0, "magnetic_order": "none"}, "notes_on_the_results": {"notes": ["Every transition is moved up by 0.99 eV, which makes the least direct gap 3.50 eV, as in HSE06. That is also its band gap.", "The transition across r²SCAN's least direct gap, at Γ, is forbidden or nearly so: its Kane energy 2|p|²/m is under 0.01 eV. The first transition at that point whose mean Kane energy is 1 eV or more lies 0.24 eV higher.", "Up to 11 eV, the mean ε₂, smoothed by 0.1 eV, has peaks of 1.0 at 4.3 eV, 3.8 at 5.7 eV and 8.0 at 6.8 eV."]}, "run_times": {"this_property": ["HSE06 single point with band energies (62 atoms, 2×2×2 k-mesh, bands at 1 k-point): 24 s on 32 vCPUs (AMD EPYC).", "r²SCAN single point with independent-particle optics (62 atoms, 3×3×3 k-mesh, 446 bands, k·p interpolation between the k-points): 51 s on 16 vCPUs (AMD EPYC).", "r²SCAN single point with independent-particle optics (62 atoms, 3×3×3 k-mesh, 1 k-point for the optics, 99 empty bands): 29 s on 16 vCPUs (AMD EPYC).", "Together these used 34 vCPU-minutes."]}}